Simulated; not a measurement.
{"material": "amorphous SiO₂/largely crystalline HfO₂ with an oxide layer of 75% Mo and 25% Ba", "family": "dipole layers between amorphous silica and largely crystalline hafnia", "design": {"dopant": "Mo", "codopant": "Ba", "share": 25}, "added_cations_1e14_per_cm2": {"Ba": 1.81, "Mo": 5.44}, "method": "Learned potentials made this structure. NEP89 quenched the two films, and PET-MAD relaxed them, and then, with every mass set to 25 u, melted the middle of the stack at 5000 K, held it at 3200 K for 4.5 ps, cooled it to 1400 K in 9 ps and then to 100 K, and relaxed it. r²SCAN at 500 eV (PAW, Γ point, dipole correction) then relaxed it for up to 12 steps, towards 0.12 eV/Å. Atoms tagged 0 stayed where the potentials put them, and those tagged 2 moved as one body. The undoped stacks' and crystalline oxides' values were calculated beforehand in the DFT code, with the same PAW files. A threshold shift is the vacuum step of a blank, which is the same stack with a layer of HfO₂, less this stack's.", "check_against_measurements": "This method missed its check: for six elements, differences between mean shifts were 0.32 V off, where 0.25 was allowed and predicting no change gives 0.44. That supports a large change's direction, and not its size. The other quantities are unchecked. No measured shift was compared for Ba. No measured shift was compared for Mo.", "limits": "There is no silicon channel, gate metal or fixed charge, and the layer was put at the interface by hand. The potentials have no explicit long-range electrostatics. PET-MAD's energies favour large dipoles more than r²SCAN's do, so it probably exaggerates differences between layers. The slab's free faces can set its gap. The melt's height is fixed by an assumed volume for each oxide, which the added thickness mostly repeats.", "note": "This is one small glass. Its step scatters from glass to glass by 0.6 to 1.2 V, depending on the layer, so only the mean of many is a prediction. A state's shares are as the DFT code divides it among the atoms, and another division would give other shares.", "zero_of_the_shifts": "The blank only adds HfO₂ to HfO₂, which should shift nothing, yet its vacuum step lies 0.26 ± 0.05 V from that of the stack with no layer, for an unknown cause. So the zero of these shifts is unsure by about that much, and those from the blank were mostly more negative than the measured ones.", "threshold_shift_of_all_cells_V": {"mean": -0.727, "standard_error": 0.089, "cells": 125, "mean_from_the_stack_with_no_layer": -0.458}, "r2SCAN": {"vacuum_step_hafnia_less_silica_eV": 0.247, "slab_gap_eV": 2.242, "highest_filled_state_shares": {"Si": 0.0, "O": 0.95, "Hf": 0.05, "Mo": 0.0, "Ba": 0.0}, "lowest_empty_state_shares": {"Si": 0.0, "O": 0.36, "Hf": 0.03, "Mo": 0.6, "Ba": 0.0}, "threshold_shift_V": -1.494, "largest_force_left_eV_per_angstrom": 0.513, "dopants": {"Ba": {"effective_coordination_number": 5.06, "oxygen_bond_angstrom": 2.697, "share_of_its_oxygens_on_Si": 0.11, "share_of_its_oxygens_on_Hf": 0.11}, "Mo": {"effective_coordination_number": 4.07, "oxygen_bond_angstrom": 1.795, "share_of_its_oxygens_on_Si": 0.08, "share_of_its_oxygens_on_Hf": 0.54}}, "Si_O_Si_bridges": 47, "oxygens_on_one_Si": 2, "O_O_bonds": 0}, "structure_from_the_learned_potentials": {"cell_angstrom": [10.5, 10.5, 31.0], "elements": "Si O O O O O O Si O Si O O Si O Si Si O O O O O O O Si O Si Si Si O Si O O Si O Si O O O Si Si O O O O O O Si Si O O O O O O Si Si O O O O O Si Si O O O O Si O Si O Si Hf O O Hf O O Hf Hf Hf O O Hf O O Hf O O O O O O Hf Hf O O Hf O O O O O O O O Hf O O Hf O O Hf Hf O O Hf O O O O O O Hf O Hf O O O Hf O O O Hf Hf Hf Hf O O O O O Hf Hf Mo O O Mo O O O O Ba O O O O O O O O O Mo O O Mo O Ba Mo O Mo O", "tags": "1110101010101110100110010101011000111110100101100001110011010011010000012111122211122211212122121112111211122212212212112221211112122121212122221111111111111111111111111111", "positions_angstrom": [[7.144, 3.74, 11.915], [2.225, 10.432, 11.581], [0.098, 3.677, 12.09], [4.388, 4.452, 6.342], [2.265, 7.709, 11.745], [7.135, 4.186, 6.275], [3.974, 9.126, 10.187], [8.097, 5.47, 6.651], [6.856, 2.222, 12.371], [2.338, 1.19, 6.086], [6.361, 1.078, 10.098], [5.652, 2.505, 7.72], [4.97, 7.901, 9.822], [4.208, 6.573, 10.391], [9.795, 4.845, 12.84], [0.326, 8.301, 8.712], [8.367, 8.16, 12.11], [5.387, 7.601, 8.32], [7.51, 8.94, 7.253], [6.643, 10.084, 12.455], [3.766, 5.935, 12.904], [2.685, 3.723, 8.054], [7.8, 0.941, 7.844], [1.445, 3.571, 11.24], [9.202, 10.196, 5.698], [6.128, 0.945, 11.703], [0.176, 9.542, 6.029], [3.053, 6.281, 11.509], [9.549, 5.746, 5.95], [3.147, 1.283, 11.373], [6.964, 5.801, 19.86], [5.148, 8.707, 6.058], [6.307, 1.23, 8.491], [0.181, 9.492, 7.643], [2.488, 9.031, 10.809], [5.876, 4.743, 12.042], [9.661, 7.982, 9.812], [10.388, 5.204, 14.296], [7.393, 5.01, 9.375], [5.132, 10.328, 6.314], [8.26, 4.391, 12.872], [1.743, 5.409, 6.114], [5.978, 4.854, 8.556], [2.103, 5.054, 11.052], [0.517, 6.892, 7.921], [3.372, 1.666, 9.798], [5.371, 5.862, 13.119], [0.481, 6.482, 6.347], [0.49, 7.967, 5.562], [2.345, 2.781, 5.629], [3.814, 0.568, 5.769], [6.32, 8.376, 10.551], [1.57, 8.822, 9.538], [2.429, 2.561, 12.044], [2.765, 4.144, 6.484], [6.256, 7.944, 6.989], [7.569, 3.709, 10.332], [5.985, 7.38, 12.939], [8.501, 5.274, 8.226], [4.557, 0.993, 12.061], [6.557, 0.323, 5.651], [7.849, 10.387, 6.582], [6.77, 8.514, 12.084], [8.651, 9.556, 15.887], [1.267, 0.123, 5.457], [1.094, 2.849, 9.817], [5.297, 0.058, 7.94], [2.272, 2.344, 8.8], [1.971, 1.234, 7.67], [5.749, 4.013, 7.166], [7.004, 6.656, 6.371], [8.95, 7.122, 10.972], [9.999, 2.293, 25.108], [4.465, 6.137, 19.71], [5.669, 5.309, 14.591], [0.263, 6.114, 21.37], [4.619, 0.942, 20.94], [3.601, 4.042, 25.534], [2.158, 7.54, 24.013], [4.749, 5.79, 25.101], [4.898, 4.423, 18.688], [5.056, 3.812, 20.634], [7.771, 2.286, 20.326], [9.997, 5.792, 25.116], [5.999, 5.791, 23.516], [6.041, 0.54, 25.482], [8.356, 4.272, 19.889], [2.2, 0.186, 21.899], [8.849, 7.543, 25.543], [5.706, 5.508, 17.08], [8.852, 0.549, 25.543], [1.788, 9.371, 19.76], [8.85, 4.041, 25.538], [4.747, 9.288, 25.106], [0.603, 9.486, 21.453], [0.748, 9.286, 23.531], [7.04, 3.626, 18.346], [8.043, 2.478, 17.074], [4.482, 7.466, 21.782], [0.792, 4.044, 25.481], [6.915, 9.254, 19.938], [1.58, 5.978, 19.926], [7.239, 4.182, 21.873], [3.276, 9.289, 23.719], [7.042, 7.504, 21.773], [1.785, 7.589, 21.856], [1.706, 3.795, 20.165], [8.528, 2.293, 23.719], [0.792, 0.542, 25.481], [7.414, 7.542, 24.009], [9.185, 3.123, 15.325], [3.6, 7.54, 25.533], [9.999, 9.292, 25.118], [5.68, 5.828, 21.418], [8.527, 9.294, 23.732], [3.273, 5.791, 23.718], [8.168, 0.345, 19.996], [0.755, 2.291, 23.525], [4.191, 9.176, 20.026], [7.487, 7.509, 17.898], [0.747, 5.795, 23.529], [3.279, 2.289, 23.724], [6.041, 4.047, 25.481], [6.121, 2.338, 21.48], [3.601, 0.538, 25.537], [5.618, 9.216, 21.45], [10.244, 4.062, 20.792], [2.272, 4.212, 21.917], [9.723, 7.899, 21.309], [7.415, 0.543, 24.015], [9.414, 6.038, 19.716], [8.526, 5.794, 23.728], [6.04, 7.537, 25.477], [8.152, 7.565, 19.914], [7.412, 4.044, 24.009], [3.048, 7.477, 20.181], [4.747, 2.29, 25.114], [5.522, 8.211, 15.942], [6.001, 2.297, 23.531], [6.648, 2.761, 15.583], [0.791, 7.543, 25.491], [6.002, 9.286, 23.524], [2.163, 4.04, 24.008], [2.164, 0.539, 24.01], [2.378, 6.509, 16.453], [2.348, 7.664, 15.128], [9.81, 0.352, 21.027], [3.038, 0.387, 20.003], [3.355, 5.174, 15.929], [7.002, 0.423, 21.862], [7.739, 0.791, 18.03], [4.575, 3.054, 17.103], [10.128, 7.886, 14.461], [4.16, 2.777, 14.424], [9.94, 6.21, 11.902], [2.983, 7.427, 17.847], [7.941, 6.677, 15.319], [9.315, 9.273, 18.86], [9.556, 3.908, 17.749], [0.715, 9.349, 16.64], [7.721, 6.236, 10.401], [0.632, 5.973, 16.623], [9.688, 10.046, 17.198], [1.908, 1.785, 19.927], [9.994, 1.288, 17.129], [10.405, 4.149, 16.087], [1.304, 3.235, 16.066], [3.501, 9.9, 16.164], [6.639, 6.957, 16.458], [3.528, 0.581, 18.337], [5.082, 3.663, 15.526], [2.979, 4.126, 18.695]]}, "structure_after_r2SCAN": {"cell_angstrom": [10.5, 10.5, 31.0], "elements": "Si O O O O O O Si O Si O O Si O Si Si O O O O O O O Si O Si Si Si O Si O O Si O Si O O O Si Si O O O O O O Si Si O O O O O O Si Si O O O O O Si Si O O O O Si O Si O Si Hf O O Hf O O Hf Hf Hf O O Hf O O Hf O O O O O O Hf Hf O O Hf O O O O O O O O Hf O O Hf O O Hf Hf O O Hf O O O O O O Hf O Hf O O O Hf O O O Hf Hf Hf Hf O O O O O Hf Hf Mo O O Mo O O O O Ba O O O O O O O O O Mo O O Mo O Ba Mo O Mo O", "tags": "1110101010101110100110010101011000111110100101100001110011010011010000012111122211122211212122121112111211122212212212112221211112122121212122221111111111111111111111111111", "positions_angstrom": [[7.258, 3.901, 12.004], [2.348, 10.455, 11.572], [0.268, 3.812, 12.192], [4.388, 4.452, 6.342], [2.404, 7.733, 11.789], [7.135, 4.186, 6.275], [3.904, 9.1, 10.006], [8.097, 5.47, 6.651], [6.963, 2.361, 12.397], [2.338, 1.19, 6.086], [6.427, 1.181, 10.094], [5.652, 2.505, 7.72], [5.012, 7.941, 9.83], [4.376, 6.606, 10.508], [9.935, 5.114, 12.681], [0.326, 8.301, 8.712], [8.402, 8.182, 12.028], [5.387, 7.601, 8.32], [7.51, 8.94, 7.253], [6.828, 10.231, 12.441], [3.877, 6.026, 13.047], [2.685, 3.723, 8.054], [7.8, 0.941, 7.844], [1.569, 3.62, 11.295], [9.202, 10.196, 5.698], [6.255, 1.079, 11.715], [0.176, 9.542, 6.029], [3.206, 6.312, 11.611], [9.549, 5.746, 5.95], [3.249, 1.309, 11.356], [6.742, 6.793, 20.128], [5.148, 8.707, 6.058], [6.307, 1.23, 8.491], [0.181, 9.492, 7.643], [2.522, 9.031, 10.82], [6.001, 4.892, 12.23], [9.487, 8.098, 9.608], [10.551, 5.81, 13.999], [7.372, 5.081, 9.375], [5.132, 10.328, 6.314], [8.43, 4.569, 12.873], [1.743, 5.409, 6.114], [5.978, 4.854, 8.556], [2.307, 5.065, 11.108], [0.517, 6.892, 7.921], [3.408, 1.676, 9.767], [5.488, 6.04, 13.275], [0.481, 6.482, 6.347], [0.49, 7.967, 5.562], [2.345, 2.781, 5.629], [3.814, 0.568, 5.769], [6.281, 8.596, 10.568], [1.436, 8.815, 9.692], [2.538, 2.568, 12.063], [2.765, 4.144, 6.484], [6.256, 7.944, 6.989], [7.61, 3.859, 10.403], [6.029, 7.573, 12.981], [8.501, 5.274, 8.226], [4.676, 1.08, 12.033], [6.557, 0.323, 5.651], [7.849, 10.387, 6.582], [6.836, 8.648, 12.078], [8.748, 10.282, 16.322], [1.267, 0.123, 5.457], [1.161, 2.891, 9.874], [5.297, 0.058, 7.94], [2.272, 2.344, 8.8], [1.971, 1.234, 7.67], [5.749, 4.013, 7.166], [7.004, 6.656, 6.371], [8.879, 7.211, 10.797], [9.704, 3.358, 25.397], [4.181, 7.088, 20.129], [5.873, 5.617, 14.767], [0.143, 7.098, 21.693], [4.37, 1.828, 21.331], [3.306, 5.107, 25.824], [1.863, 8.606, 24.302], [4.454, 6.855, 25.39], [4.558, 5.529, 18.878], [4.784, 4.652, 20.641], [7.319, 3.299, 20.458], [9.702, 6.857, 25.405], [5.704, 6.856, 23.805], [5.746, 1.605, 25.771], [8.171, 5.247, 20.268], [1.913, 1.212, 22.163], [8.554, 8.609, 25.832], [5.947, 6.374, 17.448], [8.557, 1.614, 25.832], [1.552, 10.435, 20.02], [8.555, 5.106, 25.827], [4.452, 10.353, 25.395], [0.318, 10.497, 21.735], [0.453, 10.351, 23.82], [8.18, 4.783, 18.38], [8.863, 3.337, 17.264], [4.268, 8.585, 22.06], [0.497, 5.109, 25.77], [6.757, 10.309, 20.212], [1.346, 7.092, 20.12], [6.857, 5.181, 22.177], [2.981, 10.354, 24.008], [6.806, 8.531, 22.066], [1.575, 8.635, 22.137], [1.501, 4.902, 20.301], [8.233, 3.359, 24.008], [0.497, 1.608, 25.77], [7.119, 8.608, 24.298], [9.646, 3.651, 15.278], [3.305, 8.606, 25.822], [9.704, 10.357, 25.407], [5.489, 6.921, 21.709], [8.232, 10.36, 24.021], [2.978, 6.856, 24.006], [8.014, 1.403, 20.3], [0.46, 3.356, 23.814], [4.0, 10.187, 20.168], [7.643, 8.491, 18.22], [0.452, 6.86, 23.818], [2.984, 3.355, 24.013], [5.746, 5.112, 25.77], [5.789, 3.332, 21.743], [3.306, 1.604, 25.826], [5.372, 10.33, 21.689], [10.074, 4.958, 20.927], [1.897, 5.422, 22.112], [9.522, 8.877, 21.746], [7.12, 1.609, 24.304], [9.203, 7.023, 20.193], [8.231, 6.859, 24.017], [5.745, 8.602, 25.766], [8.007, 8.581, 20.306], [7.117, 5.109, 24.298], [2.847, 8.526, 20.497], [4.452, 3.356, 25.402], [5.584, 8.997, 16.301], [5.706, 3.362, 23.82], [7.154, 3.461, 16.045], [0.496, 8.608, 25.78], [5.706, 10.352, 23.813], [1.868, 5.105, 24.297], [1.869, 1.605, 24.299], [2.625, 7.249, 16.608], [2.703, 8.434, 15.326], [9.568, 1.441, 21.43], [2.763, 1.415, 20.318], [3.747, 5.952, 16.292], [6.766, 1.493, 22.152], [8.226, 1.81, 18.331], [5.012, 3.86, 17.649], [10.188, 8.48, 14.854], [4.663, 2.984, 15.08], [9.96, 6.188, 11.425], [3.034, 8.22, 18.047], [7.964, 7.484, 15.571], [9.304, 10.171, 19.373], [10.715, 4.412, 17.46], [0.687, 9.649, 17.127], [7.556, 6.412, 10.278], [0.926, 6.6, 16.3], [9.829, 10.68, 17.624], [1.777, 2.926, 20.283], [10.512, 1.799, 17.299], [11.047, 4.67, 15.703], [1.937, 3.798, 15.288], [3.545, 10.606, 16.773], [6.787, 7.838, 16.827], [3.27, 1.716, 18.677], [5.523, 4.146, 15.972], [2.69, 5.285, 18.664]]}, "run_times": ["melt and quench of 2 cells with the learned potential PET-MAD, 64 runs (172 atoms): 2,215 to 5,011 s each on 4 vCPUs (AMD EPYC, Intel Xeon).", "r²SCAN relaxation, 128 runs (172 atoms): 112 to 2,247 s each on 16 vCPUs (AMD EPYC, Intel Xeon).", "HSE06 single point, 4 runs (172 atoms): 556 to 752 s each on 16 vCPUs (AMD EPYC, Intel Xeon)."]}